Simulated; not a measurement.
{"material": "A free film of polar orthorhombic (Pca2₁) Hf0.5Zr0.5O2 with (011) faces, 8 layers of cations thick, at its crystal's own lattice, with 1 × (NH3 taken up) on each face of the cell", "series": ["A free film of polar orthorhombic (Pca2₁) Hf0.5Zr0.5O2 with (011) faces, 8 layers of cations thick, at its crystal's own lattice, with both faces ended alike. What changes is the ending.", "A free film of a compound in the phase polar orthorhombic (Pca2₁) with (011) faces, 8 layers of cations thick, at its crystal's own lattice, with 1 × (NH3 taken up) on each face of the cell. What changes is the compound.", "A free film of Hf0.5Zr0.5O2 with faces that come from the fluorite cube's {110}, 8 layers of cations thick, at its crystal's own lattice, with 1 × (NH3 taken up) on each face of the cell. What changes is the phase and its face.", "A free film of polar orthorhombic (Pca2₁) Hf0.5Zr0.5O2 with (011) faces, 8 layers of cations thick, at its crystal's own lattice, with n × (NH3 taken up) on each face of the cell. What changes is the number n."], "method": "Plane-wave PAW DFT in VASP 6.6.1, with static nuclei and a 600 eV cutoff, on a neutral periodic film of Zr8Hf8O32H6N2 with 14 Å of vacuum and a dipole correction. It was cut from the crystal's r²SCAN+rVV10 structure (indexed on a cell of 5.248, 5.039 and 5.061 Å at 90.0°, 90.2° and 90.0°), with a face of 5.248 × 7.142 Å at 89.9°. Hf and Zr fill alternate planes, which cross the film. Energies are on a 2×1 k-mesh that is shifted off Γ. Levels are on a 2×2 one with Γ, which can miss a band's edge, and so are HSE06's energies, as differences from r²SCAN+rVV10's. One-shot HSE06 is HSE06's energy and levels on r²SCAN+rVV10's orbitals, without self-consistency. There is no vibrational energy, substrate or electrode. The learned potential PET-MAD, with an electrostatic term of ours, relaxed 1324 arrangements of a face on 2 cuts of the crystal, with the inside held, and then 80 whole films. It also relaxed 1 start made from the forms that like films take at another thickness or strain, in a smaller cell or in a like compound, or from its own with Hf and Zr exchanged. With steps from PET-MAD, r²SCAN+rVV10 relaxed 7 structures, and this is the lowest that keeps the phase. The others ended +0.01, +0.10, +0.14, +0.37, -0.92 and -1.31 eV from it. No larger cell was searched, and no other phase unless this film or a like one fell into it. Every atom was free, with no symmetry. The other functionals' values are single points on that structure and on its crystal's. By our own marks, a film keeps its phase if at most a twentieth of its middle layers' bonds break, as few are new, and as vectors they lie within 0.35 Å of the crystal's on average. A bond that moves by over 1.2 Å counts as broken.", "known_errors": ["r²SCAN+rVV10's adsorption energies of water, with no vibrations, against 10 heats measured on oxides' powders: 39% off on average (our mark is 25%), and 10 are too large in size; the changes between them are 59% off (mark 50%), and 26 of 33 go the right way. This missed our marks.", "r²SCAN+rVV10's adsorption energies of water and ammonia, with no vibrations, against 6 from thermal desorption off single faces of TiO2 and MgO: 24% off on average (our mark is 25%), and 5 are too large in size; the changes between them are 40% off (mark 50%), and 6 of 6 go the right way. This met our marks.", "r²SCAN+rVV10's surface energies with water, against 7 measured on powders: 62% off on average (our mark is 25%), and 0 are too large in size; the changes between them are 92% off (mark 50%), and 13 of 17 go the right way. This missed our marks.", "The crystals' ionisation energies in HSE06, one-shot or self-consistent, against 9 from photoemission on oxides and GaN: 7% off on average (our mark is 10%), and 3 are too large in size; the changes between them are 71% off (mark 50%), and 24 of 27 go the right way. This missed our marks.", "A search with twice the effort, from another seed, found a lower form, by over 0.02 J/m², in 3 of 34 films with an ending or moved ions that keep their phase. The largest gain was 0.09 J/m², or 8% of their mean surface energy.", "The records give the forms so found, but a film with no such start may have missed as much.", "With hydrogen on the faces, the levels depend on which of several nearly tied arrangements is lowest. In 33 of our first 94 watered films with several forms, those within 0.1 eV of each other differed by over 0.5 eV in the vacuum's step, and by up to 1.9 eV, or 30% of an ionisation energy.", "In PBEsol, Quantum ESPRESSO's energies for each area differ from VASP's by 1.1% on average, in 82 of our bare films.", "On average over the 306 of our bare Hf0.5Zr0.5O2 films that had both, one-shot HSE06 differs from self-consistent HSE06 by 0.2% in the energy for each area, +0.05 eV (+0.6%) in the ionisation energy and +0.13 eV (+2.4%) in the gap."], "doubts": ["Some of these results are doubtful; see the notes after them."], "thickness_at_the_crystal's_density_nm": 1.43, "r²SCAN+rVV10_phase": "Of the 81 bonds that its middle has as cut, it has broken 0, and it has made 1 new. As vectors they lie 0.18 Å from the crystal's. The coordination there is 6.4. So it keeps its phase. It is only metastable, as another film that was found lies 1.31 eV a cell (82 meV per cation) lower in r²SCAN+rVV10, at the same lattice. Of the 81 bonds that that one's middle has as cut, it has broken 9, and it has made 9 new. As vectors they lie 0.64 Å from the crystal's. The coordination there is 6.3. So it has left its phase, as it was cut. Of the compound's crystals that we calculated, each turned and strained to fit, the nearest to its middle is tetragonal (P4₂/nmc), with the atoms a root-mean-square 0.23 Å off, and the next is polar orthorhombic (Pca2₁), at 0.46 Å. That is no close fit.", "energies": {"about": "The film's energy over that of its crystal and the gases, for the area of its two faces, so it's their mean. The cell takes up 2 NH3, as free molecules at 0 K.", "excess_energy_J_per_m2": {"r²SCAN+rVV10": 1.43, "r²SCAN": 1.239, "PBEsol": 1.141, "LDA": 1.22, "one-shot HSE06": 1.138, "spread_as_percent_of_the_main_value": 20}, "the_compound's_usual_phase": "monoclinic (P2₁/c)", "the_film's_energy_over_that_phase's_crystal_and_the_gases_meV_per_cation": {"r²SCAN+rVV10": 456.7, "r²SCAN": 416.8, "PBEsol": 388.8, "LDA": 400.1, "one-shot HSE06": 399.0}, "its_own_crystal's_part_of_that_meV_per_cation": {"r²SCAN+rVV10": 38.7, "r²SCAN": 54.6, "PBEsol": 55.2, "LDA": 43.3, "one-shot HSE06": 66.1}, "coverage": "2.67 × (NH3 taken up) per nm²", "energy_of_the_change_from_the_bare_film_eV": {"for": "each (NH3 taken up)", "r²SCAN+rVV10": -1.416, "r²SCAN": -1.26, "PBEsol": -1.196, "LDA": -1.539, "one-shot HSE06": -1.163, "methods_agree_on_the_sign": "yes"}}, "r²SCAN+rVV10_stress": {"about": "The film's stress beyond its crystal's, as the mean of its two faces. It's positive where a face would shrink, and x is along the cell's first axis.", "excess_stress_N_per_m": {"xx": -1.22, "yy": 0.2, "xy": -0.26}}, "r²SCAN+rVV10_polarisation": {"the_crystal's_bound_charge_by_formal_charges": "0.91 e on each face of the cell (39 μC/cm²), positive on the bottom", "cations'_mean_shift_against_the_anions_along_x_y_and_the_normal_A": {"in_the_crystal": [0.016, 0.204, -0.203], "in_the_film's_middle": [0.014, 0.192, -0.06]}, "about_that_shift": "The film's is the crystal's, plus the mean change in each middle cation's offset from the centre of the 8 anions that are its nearest in the unstrained crystal.", "that_shift_in_the_middle_along_the_crystal's_as_percent_of_it": 62}, "levels_eV": {"the_top's_vacuum_over_the_bottom's": {"r²SCAN+rVV10": 2.07, "r²SCAN": 2.07, "PBEsol": 1.91, "LDA": 1.92}, "about_the_edges": "Against the vacuum beside each face. The film's own edges are its last filled and first empty levels, wherever in the film they lie. The crystal's edges are those of the bulk, placed by the mean potential at the middle layers' cations, so they leave out surface states and confinement.", "the_film's_own_edges": {"r²SCAN+rVV10": {"top": {"ionisation_energy": 5.78, "electron_affinity": 3.79}, "bottom": {"ionisation_energy": 3.7, "electron_affinity": 1.71}, "gap": 1.99}, "one-shot HSE06": {"top": {"ionisation_energy": 6.44, "electron_affinity": 3.36}, "bottom": {"ionisation_energy": 4.36, "electron_affinity": 1.28}, "gap": 3.08}}, "the_crystal's_edges": {"r²SCAN+rVV10": {"top": {"ionisation_energy": 7.62, "electron_affinity": 3.04}, "bottom": {"ionisation_energy": 5.54, "electron_affinity": 0.97}, "gap": 4.58}, "one-shot HSE06": {"top": {"ionisation_energy": 8.37, "electron_affinity": 2.57}, "bottom": {"ionisation_energy": 6.29, "electron_affinity": 0.5}, "gap": 5.79}}, "change_in_the_crystal's_ionisation_energy_from_the_bare_film_as_the_faces'_mean": {"r²SCAN+rVV10": 0.33, "one-shot HSE06": 0.33, "methods_agree_on_the_sign": "yes"}}, "r²SCAN+rVV10_structure": {"about": "Coordinations are Hoppe's effective ones, with their weighted bond lengths. An anion's charge is Bader's, with its hydrogens'. A face's anions are those down to 1.2 Å under its outer layer of cations.", "space_group_within_0.05_A": "P1", "its_cut_leaves_two_like_faces": false, "the_crystal": {"coordination": 6.8, "bond_A": 2.139, "bader_charge_e": 2.67, "anions": ["4 O on 3 cations at 2.11 Å, -1.33 e", "4 O on 4 cations at 2.18 Å, -1.34 e"]}, "layers_of_cations_from_the_top": {"coordination": [5.8, 6.3, 6.6, 6.3, 6.5, 6.3, 6.9, 5.8], "bond_A": [2.107, 2.128, 2.128, 2.118, 2.128, 2.117, 2.148, 2.099], "bader_charge_e": [2.63, 2.66, 2.67, 2.67, 2.67, 2.66, 2.67, 2.6]}, "spacings_between_them_A": [1.576, 1.938, 1.669, 1.908, 1.709, 1.991, 1.44], "their_changes_from_the_crystal's_percent": [-11.3, 8.0, -6.0, 6.3, -3.8, 11.0, -18.9], "each_face's_anions_and_any_foreign_ones_inside": {"top": ["1 NH2 on 1 cation at 2.05 Å, -0.58 e", "1 O on 2 cations at 2.02 Å, -1.27 e", "3 O on 3 cations at 2.09 Å, -1.30 e", "1 OH on 2 cations at 2.21 Å, -0.70 e"], "bottom": ["1 NH2 on 1 cation at 2.09 Å, -0.61 e", "3 O on 3 cations at 2.11 Å, -1.31 e", "1 OH on 2 cations at 2.20 Å, -0.73 e"]}, "cell_A": [[5.248, 0.0, 0.0], [0.018, 7.142, 0.0], [0.0, 0.0, 31.6]], "fractional_positions": {"H": "0.5539 0.1170 0.7779; 0.7010 0.3206 0.7735; 0.1492 0.9328 0.7168; 0.7028 0.7171 0.2778; 0.9766 0.8069 0.2233; 0.7903 0.9915 0.2221", "N": "0.5830 0.2288 0.7590; 0.8990 0.9100 0.2412", "O": "0.3336 0.9510 0.7130; 0.2626 0.5041 0.6976; 0.8294 0.8873 0.6948; 0.7342 0.4679 0.6895; 0.1215 0.2176 0.6561; 0.6131 0.1496 0.6406; 0.2233 0.7511 0.6396; 0.7185 0.7057 0.6288; 0.3259 0.4678 0.5935; 0.8435 0.3957 0.5866; 0.2549 0.0057 0.5821; 0.7573 0.9675 0.5756; 0.1293 0.7249 0.5380; 0.6308 0.6554 0.5268; 0.2191 0.2501 0.5242; 0.7157 0.2169 0.5204; 0.3492 0.9655 0.4824; 0.8540 0.9133 0.4695; 0.2901 0.5022 0.4674; 0.7839 0.4691 0.4648; 0.1369 0.2227 0.4266; 0.6296 0.1527 0.4107; 0.2287 0.7520 0.4103; 0.7237 0.7166 0.4059; 0.8444 0.4086 0.3633; 0.3254 0.4688 0.3604; 0.2724 0.0104 0.3551; 0.7700 0.9644 0.3456; 0.1878 0.7347 0.3048; 0.6889 0.6294 0.3017; 0.2757 0.2430 0.2946; 0.7900 0.2394 0.2941", "Zr": "0.4585 0.2518 0.6978; 0.9447 0.9791 0.6384; 0.4519 0.7471 0.5810; 0.9670 0.4757 0.5287; 0.4749 0.2382 0.4683; 0.9669 0.9851 0.4092; 0.4715 0.7520 0.3544; 0.0386 0.4657 0.3106", "Hf": "0.5210 0.7180 0.6855; 0.0146 0.4914 0.6452; 0.5148 0.2278 0.5799; 0.0168 0.9996 0.5265; 0.5335 0.7295 0.4662; 0.0294 0.5000 0.4171; 0.5458 0.2278 0.3459; 0.0361 0.0134 0.2985"}}, "notes_on_the_results": {"doubts": ["By formal charges, the crystal's polarisation and any moved ions leave over 11 μC/cm² on each face. So its energy and stress include those of the field and the changed polarisation throughout it, and aren't its faces' own.", "Any faces with which it leaves its phase are passed over, so its faces needn't be those that it has at other thicknesses.", "The bare film that its change counts from is only metastable, 0.35 J/m² over one that has left the phase, in r²SCAN+rVV10.", "No barrier towards the lower film was calculated, so this one may only rest on a shoulder on the way there."]}, "run_times": ["a crystal's r²SCAN+rVV10 relaxation in VASP, with steps from PET-MAD, 5 runs (12 to 24 atoms): 246 to 776 s each on 16 vCPUs (AMD EPYC, Intel Xeon).", "a search of the faces with the learned potential PET-MAD, 6 runs (48 to 56 atoms): 479 to 866 s each on 16 vCPUs (AMD EPYC, Intel Xeon).", "a film's r²SCAN+rVV10 relaxation in VASP, with steps from PET-MAD, 15 runs (48 to 56 atoms): 423 to 2,193 s each on 16 vCPUs (AMD EPYC, Intel Xeon).", "relaxations with the learned potential PET-MAD, 3 runs (48 to 56 atoms): 38 to 83 s each on 8 vCPUs (AMD EPYC, Intel Xeon).", "a film's single points in VASP, in r²SCAN+rVV10, r²SCAN, PBEsol and the LDA, with Bader's charges by critic2, 2 runs (48 to 56 atoms): 595 to 834 s each on 16 vCPUs (AMD EPYC, Intel Xeon).", "a film's one-shot HSE06 single point in VASP, after one in r²SCAN+rVV10, 2 runs (48 to 56 atoms): 780 to 818 s each on 16 vCPUs (AMD EPYC).", "a crystal's single points in VASP, in r²SCAN+rVV10, r²SCAN, PBEsol and the LDA, with Bader's charges by critic2 (12 atoms): 135 s on 8 vCPUs (AMD EPYC).", "a crystal's one-shot HSE06 single point in VASP, after one in r²SCAN+rVV10, 3 runs (12 atoms): 174 to 210 s each on 8 vCPUs (AMD EPYC).", "a crystal's single points in VASP, in r²SCAN+rVV10, r²SCAN, PBEsol and the LDA, with Bader's charges by critic2, 2 runs (12 atoms): 169 to 322 s each on 16 vCPUs (AMD EPYC).", "a film's HSE06 single point in VASP, after one in r²SCAN+rVV10 (48 atoms): 4,811 s on 32 vCPUs (AMD EPYC).", "a crystal's HSE06 single point in VASP, after one in r²SCAN+rVV10 (12 atoms): 1,441 s on 32 vCPUs (AMD EPYC).", "a molecule's r²SCAN+rVV10 relaxation in VASP, and its single points in the other functionals (4 atoms): 344 s on 16 vCPUs (Intel Xeon)."]}